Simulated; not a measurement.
{"formula": "Ca0.75Cr0.25O", "space_group": "Fm-3m", "property": "random alloy", "of": {"alloy": "Ca1-xCrxO", "x": 0.25}, "method": {"name": "r²SCAN on a special quasirandom cell of 64 atoms, at 0 K and without the entropy of mixing; the gap is HSE06's without spin–orbit coupling, from that cell's highest filled level to its lowest empty one", "program": "The DFT code, and icet 4.0 for the arrangement", "known_error": "In our tests on 44 magnetic insulators of 3d metals, HSE06 missed the measured gap, mostly an edge of absorption, by 0.7 eV on average, and was usually too wide."}, "notes": ["The gap is that of one small arrangement, whose outermost levels may lie on a few atoms, so it can differ in a larger cell.", "The cell's spins were started in the antiferromagnetic order that was found for CrO. No other start was tried, so a lower state may exist, and a real alloy's spins may be disordered. The mixing energy is taken from each end member's own lowest state, which for CaO has no moments.", "Without a U, r²SCAN's gap in a compound with moments on an open d shell can be several times too narrow, or missing.", "HSE06 can hold up the moments of an open d shell, and open a false gap in a compound that is really a metal, or make a real gap far too wide.", "r²SCAN can choose the wrong magnetic order for an end member, or give one to a crystal that really has none.", "The distances are means over each shared site's 6 nearest atoms.", "The formation energy is relative to fcc Ca, antiferromagnetic bcc Cr and O₂ molecules."], "caution": "Some of these results are doubtful; see the notes after them.", "values": {"band_gap_eV": 2.56, "mixing_energy_meV_per_atom": 23.4, "interaction_parameter_eV_per_shared_site": 0.25, "formation_energy_eV_per_atom": -2.804, "net_spin_moment_μB_per_atom": 0.0, "mean_sizes_of_spin_moments_in_atomic_spheres_μB": {"Cr": 3.06}, "density_g_per_cm3": 3.77, "volume_Å3_per_atom": 12.99, "volume_above_vegards_law_percent": 1.5, "mean_nearest_neighbour_distances_Å": {"Ca–O": 2.38, "Cr–O": 2.29}}, "structure": {"cell": {"a": 4.704}, "sites": [[{"Ca": 0.75, "Cr": 0.25}, "4a", 0, 0, 0], ["O", "4b", 0.5, 0.5, 0.5]], "relaxed_in": "r²SCAN", "starting_structure": "one between the relaxed CaO and CrO, both begun in the structure of CaO, which is a measured one from the Crystallography Open Database"}, "ground_state": {"method": "r²SCAN", "program": "dft", "energy_above_hull_meV_per_atom": 137}, "notes_on_the_results": {"notes": ["By a learned potential, CrO would distort in this structure and gain 130 meV per atom. Its energy and volume leave that out, while the alloy's cell was free to distort, so the mixing energy may be too low, and the departure from Vegard's law may be the distortion's.", "Among measured and predicted phases the hull is of CaO (Fm-3m), CaCr2O4 (Pnma) and Cr, and lies 114 meV per atom below the end members in this structure, from which the mixing energy is taken.", "The structure is the supercell's average, in CaO's symmetry, and the atoms lie up to 0.51 Å from its sites. A learned potential took the relaxation's first steps, and DFT finished it."]}, "run_times": {"this_property": ["r²SCAN single point, 2 runs (2 atoms): 3 s (7×7×7 k-mesh, spin-polarised) and 4 s (11×11×11 k-mesh) on 4 vCPUs.", "r²SCAN relaxation (2 atoms, 7×7×7 k-mesh, 4 steps): 5 s on 4 vCPUs (Intel Xeon).", "r²SCAN single point with band energies, 2 runs (2 atoms, 7×7×7 k-mesh): 2 s (bands at 73 k-points) and 4 s (bands at 5 k-points) on 4 vCPUs.", "The learned potential PET-OMat, first guess at the structure, which DFT may not use (2 atoms): 11 s on 4 vCPUs (AMD EPYC).", "r²SCAN single point, 10 runs (spin-polarised): from 4 s (2 atoms, 432 k-points) to 7 s (8 atoms, 256 k-points, light settings) on 4 vCPUs (AMD EPYC), summing to 54 s.", "r²SCAN single point (64 atoms, 120 k-points, spin-polarised): 6.4 min on 16 vCPUs (AMD EPYC).", "r²SCAN relaxation, 5 runs (spin-polarised): from 6 s (2 atoms, 12×12×12 k-mesh, 2 steps) to 16 s (4 atoms, 864 k-points, 9 steps) on 4 vCPUs (AMD EPYC), summing to 58 s.", "r²SCAN relaxation, 2 runs (spin-polarised): 14 s (4 atoms, 4,950 k-points, 5 steps) and 4.2 min (64 atoms, 48 k-points, 7 steps) on 16 vCPUs (AMD EPYC).", "r²SCAN single point with band energies, 3 runs (spin-polarised): from 8 s (4 atoms, 4,950 k-points, bands at 442 k-points) to 13 min (64 atoms, 120 k-points, bands at 126 k-points) on 16 vCPUs (AMD EPYC), summing to 23 min.", "The learned potential PET-OMat, relaxations of the shaken end members, with the choice of their supercell (64 atoms): 2.2 min on 4 vCPUs (AMD EPYC).", "icet and the learned potential PET-OMat, search for a special quasirandom structure, and its relaxation to start DFT from (64 atoms): 80 s on 4 vCPUs (AMD EPYC).", "HSE06 single point with band energies (64 atoms, 8 k-points, bands at 2 k-points, spin-polarised): 2.4 min on 32 vCPUs (AMD EPYC).", "Together these used 11 vCPU-hours.", "Its runs, timed or not, include those on its pure end members."]}}